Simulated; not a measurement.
{"formula": "FeCrO2Cl2", "space_group": "Pmm2", "property": "effective masses", "method": {"name": "r²SCAN+U+rVV10 without spin–orbit coupling or phonons, as the bare bands' conductivity masses, averaged over each edge's carriers at 300 K", "program": "The DFT code and BoltzTraP2 26.3.1"}, "notes": ["The layers lie in the ab plane.", "A carrier's mass is the harmonic mean over directions.", "The distance to the next band is the least at one k-point, among the states within 0.1 eV of the edge.", "A density-of-states mass is that of one band with both spins which would hold as many carriers.", "The moments are held in their order, which a real crystal may have lost at 300 K. Another order, even of nearly the same energy, can halve or double a heavy mass.", "Values are capped at 50 mₑ. A heavier mass is only rough, and the interpolation's noise can make it far too light.", "These masses can depend strongly on the U, and with the same U two codes differed by a quarter in one of our tests. Real carriers in such a crystal may hop as small polarons, which are left out.", "The remaining notes are on the crystal's structure and ground state.", "In our tests on oxides, the gap in r²SCAN with a U missed measured ones by 0.5 eV on average, and was about as often too wide as too narrow.", "r²SCAN+U+rVV10 can choose the wrong magnetic order, or give one to a crystal that really has none."], "caution": "Some of these results are doubtful; see the notes after them.", "values": {"electron_mass_mₑ": 9.1, "electron_masses_by_direction_mₑ": {"along a": 3.4, "along b": 26, "along c": "over 50"}, "electron_mass_within_layers_mₑ": 6.1, "electron_density_of_states_mass_mₑ": 9.1, "effective_density_of_conduction_states_at_300_K_per_cm3": 6.8e+20, "distance_to_the_next_conduction_band_of_its_spin_eV": 0.06, "distance_to_the_conduction_bottom_of_the_other_spin_eV": 0.06, "hole_mass_mₑ": 1.4, "hole_masses_by_direction_mₑ": {"along b": 0.5, "along a": 4.8, "along c": "over 50"}, "hole_mass_within_layers_mₑ": 0.91, "hole_density_of_states_mass_mₑ": 2.5, "effective_density_of_valence_states_at_300_K_per_cm3": 1e+20, "distance_to_the_next_valence_band_of_its_spin_eV": 0.38, "distance_to_the_valence_top_of_the_other_spin_eV": 0.91}, "structure": {"cell": {"a": 3.242, "b": 3.84, "c": 7.769}, "sites": [["Fe", "1a", 0, 0, 0], ["Cr", "1d", 0.5, 0.5, 0.2223], ["O", "1b", 0, 0.5, 0.063], ["O", "1c", 0.5, 0, 0.165], ["Cl", "1b", 0, 0.5, 0.4379], ["Cl", "1c", 0.5, 0, 0.7775]], "relaxed_in": "r²SCAN+U+rVV10 (U = 2.5 eV on Fe and 1 eV on Cr)", "starting_structure": "a calculated one from the Open Quantum Materials Database"}, "ground_state": {"method": "r²SCAN+U+rVV10", "program": "dft", "energy_above_hull_meV_per_atom": 28, "magnetic_order": "ferrimagnetic"}, "notes_on_the_results": {"notes": ["Electrons: 3.44 mₑ along a, 26.1 along b and 400 along c, with a harmonic mean of 9.06. Within the layers the mass runs from 3.44 mₑ along a to 26.1 along b, with a harmonic mean of 6.08. Their density-of-states mass, that of one band with both spins which would hold as many carriers as all their valleys do, is 9.06 mₑ. At the edge's own wavevector, the next band of its spin lies 0.22 eV higher. Among the states within 0.1 eV of the edge, that vertical distance falls to about 0.06 eV. The other spin's edge lies about 0.06 eV higher.", "Holes: 0.50 mₑ along b, 4.83 along a and 6100 along c, with a harmonic mean of 1.36. Within the layers the mass runs from 0.50 mₑ along b to 4.83 along a, with a harmonic mean of 0.91. Their density-of-states mass, that of one band with both spins which would hold as many carriers as all their valleys do, is 2.53 mₑ. At the edge's own wavevector, the next band of its spin lies 0.54 eV lower. Among the states within 0.1 eV of the edge, that vertical distance falls to about 0.38 eV. The other spin's edge lies about 0.91 eV lower.", "The gap of these bands, 1.62 eV, is well under HSE06's, 2.71, but HSE06 can overstate the gaps of such compounds, so either may be the nearer.", "The magnetic cell is twice as large as the crystal's primitive cell. That folds the bands, so the next band can be the same one, brought from another wavevector."], "on_the_method": {"known_error": "We have no test on magnets or on bands as narrow as its electrons', whose masses depend strongly on the functional and the U, and whose real carriers often hop as small polarons."}}, "run_times": {"this_property": ["r²SCAN+U+rVV10 single point with band energies, 6 runs (12 atoms, 192 k-points, spin-polarised): from 22 s (bands at 55 k-points) to 99 s (bands at 320 k-points) on 16 vCPUs, summing to 6.3 min.", "BoltzTraP2, band interpolation and Boltzmann transport (12 atoms, 9 bands, 766 irreducible k-points): 38 s on 4 vCPUs (AMD EPYC).", "Together these used 1.7 vCPU-hours."]}}